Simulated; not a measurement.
{"formula": "BaCuCo2F8", "space_group": "P-1", "property": "orbital make-up of the electronic states", "method": {"name": "r²SCAN+U (U = 2.3 eV on Co), with Löwdin's projections of the states", "program": "our DFT code", "known_error": "In our tests on eleven compounds of Cr to Ni, VASP's U, which acts on other orbitals than our DFT code's, gave the d states 1 to 9 points more of the valence edge, in one made the lowest empty state another band's, and moved the d states' centre up by up to 0.4 eV and the anion's p down by up to 0.6 in the five where those were compared, while another choice of orbitals often changes a share by 10 to 60% of itself."}, "notes": ["Our DFT code projects the states on free atoms' orbitals, made orthogonal by Löwdin's method, and our own script averages over energy, so counts and shares are approximate.", "A shell's centre is the mean energy of the middle 80% of its filled states, over all its element's atoms, and its marks are the means around their 10% and 90% points. Its count includes its share of the bonds, so a formally empty shell has one too.", "What a shell has below the lowest energy that is counted, as in the 2s bands of N, O and F, is left out, so its count can be short.", "Energies are from the valence-band top, and states are counted down to −12 eV, or −17 for Ba 5p. A shell may have gaps between its marks, so its centre is a mean and needn't be a level. Weight in a distant band can pull a mark far out, and the centre too.", "The U lowers the filled states of the shell that it acts on and raises the empty ones, so these figures depend on its size.", "The shares of the highest filled and the lowest empty state are means over any states that are degenerate with them. Those within 0.3 eV can differ, since a flatter band nearby can outweigh that state.", "The rest of the states lies in shells that aren't named, such as most elements' outer s, or in no orbital, as between the atoms. Most metals' empty p shells aren't projected on, so their neighbours' counts and shares take in part of that weight.", "The empty d shell of Ba is projected on for the shares, and not for the counts.", "The d shell of Ba is wide enough to take in part of the neighbours' states, so its weight in the filled states can be too high.", "These states are calculated without spin–orbit coupling, which would split Ba 5p.", "The remaining notes are on the crystal's structure and ground state.", "r²SCAN+U can choose the wrong magnetic order, or give one to a crystal that really has none."], "caution": "The crystal's structure or ground state is in some doubt; see the notes after the results.", "values": {"filled_shells": {"Ba 5p": {"electrons_per_atom": 5.9, "centre_eV": -10.74, "lower_mark_eV": -10.9, "upper_mark_eV": -9.3}, "Cu 3d": {"electrons_per_atom": 9.1, "centre_eV": -1.84, "lower_mark_eV": -4.9, "upper_mark_eV": -0.5}, "Co 3d": {"electrons_per_atom": 7.1, "centre_eV": -2.41, "lower_mark_eV": -5.4, "upper_mark_eV": -0.3}, "F 2p": {"electrons_per_atom": 5.8, "centre_eV": -3.84, "lower_mark_eV": -5.6, "upper_mark_eV": -1.9}}, "shares_within_0.3_eV_of_the_valence_band_top_percent": {"Co 3d": 52, "Cu 3d": 30, "F 2p": 16, "the rest": 2}, "shares_within_0.3_eV_of_the_conduction_band_bottom_percent": {"Cu 3d": 74, "F 2p": 21, "Co 3d": 1, "Ba 5d": 1, "the rest": 3}, "shares_of_the_highest_filled_state_percent": {"Cu 3d": 64, "F 2p": 19, "Co 3d": 14, "the rest": 2}, "shares_of_the_lowest_empty_state_percent": {"Cu 3d": 75, "F 2p": 20, "Co 3d": 1, "Ba 5d": 1, "the rest": 3}}, "structure": {"cell": {"a": 4.56, "b": 5.133, "c": 7.534, "alpha": 94.64, "beta": 91.17, "gamma": 96.55}, "sites": [["Ba", "1a", 0, 0, 0], ["Cu", "1b", 0, 0, 0.5], ["Co", "2i", 0.4742, 0.5317, 0.6934], ["F", "2i", 0.1356, 0.2273, 0.3235], ["F", "2i", 0.1517, 0.2426, 0.7102], ["F", "2i", 0.3568, 0.717, 0.4836], ["F", "2i", 0.4392, 0.7282, 0.9227]], "relaxed_in": "r²SCAN+U (U = 2.3 eV on Co)", "starting_structure": "a calculated one from the Alexandria database"}, "ground_state": {"method": "r²SCAN+U", "program": "our DFT code", "energy_above_hull_meV_per_atom": 109, "magnetic_order": "antiferromagnetic"}, "notes_on_the_results": {"notes": ["The highest energy at which Ba 5p holds most of the states is −10.58 eV, and the next band begins 4.00 eV above that.", "The remaining notes are on the crystal's structure and ground state.", "The electrons with a U may settle in several states, and this is the lowest that a search found in this cell.", "The crystal has moments on Cu, which has no U, and in our tests on such compounds the gap in r²SCAN+U was typically a third of HSE06's."]}, "run_times": {"this_property": ["Our DFT code, r²SCAN+U single point with density of states, 2 runs (24 atoms, 4×4×4 k-mesh, 648-point k-mesh for the density of states, spin-polarised): 1.9 to 2.5 min each on 16 vCPUs (AMD EPYC).", "Of these, the runs added for the analysis of the shells (methods run: r²SCAN+U) used 41 vCPU-minutes.", "Of these, the runs added for the analysis of the band edges (methods run: r²SCAN+U) used 31 vCPU-minutes.", "A calculation may also rest on runs that weren't added for it."]}}